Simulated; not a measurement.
{"material": "amorphous Si₇₂Y₂₈ oxynitride with 10% N", "family": "silicate glasses and oxynitrides", "design": {"base": "Si", "second": "Y", "second_percent": 28, "third": null, "third_percent": 0, "fourth": null, "fourth_percent": 0, "nitrogen": 10}, "nominal_atomic_percent": {"N": 6.39, "O": 57.53, "Si": 25.98, "Y": 10.1}, "method": "One cell of this glass, which learned potentials quenched from the melt and DFT then relaxed. One cell's values scatter about the glass's. Springs kept the hot anions from pairing. So fast a quench leaves more disorder than a real glass has, and the composition may really crystallise or unmix. VASP then calculated the cells in r²SCAN+rVV10 at one k-point, without spin. A cell counts as relaxed if no force is over 0.15 eV/Å. A learned potential proposes how the ions follow a strain or a field, and directions in which it slides are pinned. That can leave one cell's modulus a fifth too high. The moduli are Voigt's averages, an upper bound. Neighbours are counted within 1.32 times the cation's usual distance to its three nearest anions, and their means are over the cations. The mean bond length averages each kind of bond's median. The formation energy is from the elements' crystals and molecules, whose runs had their own cutoff and k-meshes, with no correction. The electrons' responses are plain r²SCAN's. The spectrum is of independent electrons on a finer mesh, with the empty bands raised by HSE06's shift. Tauc's line is fitted where α is 30,000 to 200,000 per cm, and no gap is given where it ends well below the cells' lowest transitions. The index is at 633 nm, from ε∞ in a finite field, with that spectrum's dispersion.", "check_against_measurements": {"summary": "Against measurements on dense films and bulk glasses of oxides and oxynitrides, this method's mean error, and its root-mean-square error in a change, were: density 1% low and 5% (45 cases); Young's modulus 18% low and 21% (29 cases); index 1% high and 3% (34 cases); dielectric constant κ 3% low and 37% (76 cases); Tauc gap 13% low and 23% (31 cases, and 1 with no value). Over amorphous materials of all sorts, they were 1% high and 2% for 50 bond lengths, and 1% high and 13% for 53 coordination numbers. No formation energy or thermal conductivity was compared.", "properties": {"density": {"bar": "met", "least_change_taken_as_resolved": "12%"}, "Young's modulus": {"bar": "missed, with an error in a change of 21% (23% among films), against a bar of 11% and 64% for predicting no change", "least_change_taken_as_resolved": "26%"}, "refractive index": {"bar": "missed, with an error in a change of 4.1% among films, against a bar of 3.5% and 19% for predicting no change", "least_change_taken_as_resolved": "7%"}, "dielectric constant κ": {"bar": "missed, with an error in a change of 37% (45% among films), against a bar of 15% and 90% for predicting no change", "least_change_taken_as_resolved": "57%"}, "Tauc gap": {"bar": "missed, with an error in a change of 23%, against a bar of 9% and 39% for predicting no change", "least_change_taken_as_resolved": "26%"}, "mean bond length": {"bar": "missed, with an error in a change of 2.7% among films, against a bar of 2% and 22% for predicting no change", "least_change_taken_as_resolved": "4%"}, "mean coordination number": {"bar": "missed, with an error in a change of 13% (15% among films), against a bar of 10% and 69% for predicting no change", "least_change_taken_as_resolved": "17%"}}}, "atoms_in_the_cell": {"N": 6, "O": 56, "Si": 25, "Y": 10}, "density_g_per_cm3": 3.355, "youngs_modulus_gpa": 91.169, "mean_coordination": 4.629, "mean_bond_length_angstrom": 1.888, "formation_energy_ev_per_atom": -3.021, "static_dielectric_constant": 8.132, "refractive_index": 1.701, "tauc_gap_ev": 5.887, "bulk_modulus_gpa": 60.392, "shear_modulus_gpa": 36.514, "electronic_dielectric_constant": 2.842, "hse06_gap_between_levels_at_gamma_ev": 5.509, "failures": [], "structure_from_the_learned_potential": {"cubic_cell_side_angstrom": 10.836, "positions_angstrom": {"N": [[5.567, 8.947, 4.814], [2.913, 9.469, 3.918], [4.203, 6.832, 10.76], [0.004, 9.394, 10.779], [5.816, 6.102, 1.52], [4.666, 9.79, 2.2]], "O": [[8.477, 8.773, 9.838], [10.024, 2.675, 10.039], [6.316, 10.66, 7.775], [9.214, 2.442, 7.646], [9.281, 10.713, 5.429], [7.66, 1.739, 4.292], [0.17, 1.057, 1.228], [4.254, 6.643, 5.725], [8.122, 2.938, 1.01], [5.476, 10.62, 10.451], [3.152, 5.154, 1.718], [1.292, 0.754, 3.644], [7.624, 1.505, 9.622], [0.627, 6.32, 8.944], [8.32, 6.152, 2.335], [7.195, 7.522, 6.985], [3.128, 4.562, 6.85], [2.679, 7.776, 1.692], [10.228, 4.364, 1.58], [10.365, 5.899, 3.92], [5.754, 5.346, 7.417], [8.336, 5.452, 7.657], [10.647, 6.372, 6.507], [8.735, 8.311, 4.816], [9.807, 0.185, 8.84], [6.544, 6.397, 4.219], [2.459, 8.515, 9.57], [3.608, 6.547, 8.274], [4.219, 7.011, 3.292], [2.149, 10.277, 1.321], [3.776, 0.257, 8.535], [2.164, 4.948, 4.108], [0.422, 9.098, 4.444], [10.542, 6.995, 1.545], [0.694, 3.38, 6.491], [1.644, 3.013, 2.288], [4.728, 0.721, 4.419], [2.366, 2.444, 8.232], [3.092, 2.29, 5.686], [10.08, 2.211, 3.319], [4.888, 8.732, 8.72], [1.627, 10.796, 6.066], [6.677, 6.67, 9.561], [8.29, 3.982, 5.296], [10.595, 8.713, 8.127], [1.647, 0.576, 9.849], [5.65, 4.404, 10.188], [7.272, 9.868, 1.457], [1.761, 7.913, 6.847], [9.433, 9.961, 2.809], [9.117, 5.007, 10.197], [3.969, 3.111, 3.329], [5.642, 3.049, 5.304], [3.867, 2.113, 10.487], [6.106, 1.21, 1.721], [6.799, 4.057, 3.154]], "Si": [[0.63, 1.822, 2.621], [0.946, 10.74, 0.365], [6.987, 6.269, 8.014], [4.226, 5.713, 7.064], [5.183, 7.318, 4.557], [2.725, 4.08, 2.893], [3.84, 7.69, 9.369], [5.692, 5.906, 10.635], [5.237, 10.306, 8.865], [3.051, 9.291, 2.192], [2.986, 1.492, 9.381], [9.074, 1.656, 9.049], [6.814, 5.617, 2.753], [0.505, 7.286, 7.65], [4.069, 6.548, 1.683], [5.831, 10.528, 1.216], [9.811, 9.482, 9.407], [9.941, 5.742, 2.382], [9.655, 9.543, 4.352], [2.272, 3.178, 6.764], [4.592, 10.011, 3.955], [7.071, 3.222, 4.541], [9.313, 3.759, 0.323], [1.588, 10.298, 4.565], [4.345, 2.287, 4.672]], "Y": [[1.819, 9.928, 7.933], [1.453, 6.773, 4.808], [7.26, 9.54, 6.22], [10.101, 4.471, 8.32], [8.64, 6.218, 5.517], [8.827, 8.457, 1.139], [8.298, 1.107, 2.306], [9.719, 2.137, 5.521], [6.049, 2.447, 10.736], [1.231, 7.253, 0.048]]}}, "structure_relaxed_by_dft": {"cubic_cell_side_angstrom": 10.837, "positions_angstrom": {"N": [[5.571, 8.941, 4.809], [2.916, 9.475, 3.917], [4.231, 6.868, 10.776], [0.002, 9.4, 10.771], [5.828, 6.1, 1.528], [4.669, 9.785, 2.196]], "O": [[8.469, 8.773, 9.855], [10.027, 2.681, 10.037], [6.314, 10.665, 7.765], [9.207, 2.436, 7.648], [9.304, 10.713, 5.427], [7.658, 1.721, 4.291], [0.156, 1.057, 1.229], [4.235, 6.657, 5.731], [8.127, 2.964, 1.013], [5.472, 10.611, 10.445], [3.152, 5.153, 1.708], [1.267, 0.754, 3.656], [7.636, 1.487, 9.654], [0.631, 6.316, 8.949], [8.328, 6.121, 2.37], [7.189, 7.53, 6.97], [3.116, 4.569, 6.843], [2.671, 7.775, 1.69], [10.253, 4.374, 1.573], [10.389, 5.893, 3.932], [5.757, 5.348, 7.393], [8.339, 5.459, 7.648], [10.648, 6.361, 6.51], [8.737, 8.306, 4.805], [9.816, 0.18, 8.836], [6.53, 6.376, 4.231], [2.446, 8.516, 9.576], [3.618, 6.531, 8.295], [4.212, 7.003, 3.293], [2.149, 10.281, 1.318], [3.773, 0.266, 8.538], [2.179, 4.936, 4.106], [0.43, 9.09, 4.44], [10.537, 7.009, 1.564], [0.688, 3.376, 6.487], [1.655, 3.003, 2.278], [4.732, 0.72, 4.416], [2.368, 2.448, 8.225], [3.086, 2.295, 5.673], [10.075, 2.232, 3.317], [4.865, 8.739, 8.701], [1.63, 10.798, 6.076], [6.68, 6.677, 9.548], [8.295, 3.974, 5.299], [10.57, 8.696, 8.126], [1.646, 0.593, 9.859], [5.652, 4.421, 10.178], [7.269, 9.874, 1.459], [1.761, 7.919, 6.855], [9.436, 9.968, 2.806], [9.138, 5.025, 10.192], [3.983, 3.109, 3.319], [5.642, 3.041, 5.318], [3.874, 2.125, 10.49], [6.107, 1.215, 1.711], [6.791, 4.037, 3.163]], "Si": [[0.623, 1.825, 2.621], [0.941, 10.742, 0.364], [6.986, 6.273, 8.001], [4.221, 5.715, 7.066], [5.176, 7.314, 4.56], [2.734, 4.074, 2.881], [3.834, 7.694, 9.374], [5.705, 5.922, 10.641], [5.231, 10.309, 8.859], [3.048, 9.294, 2.191], [2.984, 1.504, 9.383], [9.081, 1.652, 9.055], [6.813, 5.597, 2.765], [0.501, 7.281, 7.652], [4.068, 6.555, 1.683], [5.824, 10.531, 1.211], [9.804, 9.479, 9.407], [9.953, 5.74, 2.396], [9.664, 9.54, 4.346], [2.269, 3.179, 6.758], [4.597, 10.008, 3.952], [7.074, 3.206, 4.552], [9.327, 3.771, 0.32], [1.591, 10.298, 4.571], [4.347, 2.286, 4.67]], "Y": [[1.812, 9.934, 7.942], [1.472, 6.767, 4.815], [7.263, 9.549, 6.214], [10.105, 4.469, 8.302], [8.641, 6.213, 5.505], [8.808, 8.46, 1.153], [8.304, 1.112, 2.294], [9.73, 2.128, 5.522], [6.053, 2.468, 10.741], [1.213, 7.247, 0.051]]}}, "run_times": ["melt and quench on the learned potential PET-MAD-S 1.6 (with VASP's single points, to correct its pressure), 6 runs (97 to 102 atoms): 4,590 to 4,998 s each on 4 vCPUs (AMD EPYC).", "r²SCAN+rVV10 relaxation in VASP, 6 runs (97 to 102 atoms): 293 to 845 s each on 16 vCPUs (AMD EPYC).", "r²SCAN response to a field in VASP, 4 runs (97 to 102 atoms): 978 to 2,554 s each on 16 vCPUs (AMD EPYC, Intel Xeon).", "r²SCAN+rVV10 force constants in VASP, 4 runs (97 to 102 atoms): 621 to 812 s each on 16 vCPUs (AMD EPYC).", "r²SCAN+rVV10 elastic constants in VASP, 6 runs (97 to 102 atoms): 613 to 1,175 s each on 16 vCPUs (AMD EPYC, Intel Xeon).", "HSE06 levels in VASP, 4 runs (97 to 102 atoms): 125 to 207 s each on 16 vCPUs (AMD EPYC, Intel Xeon).", "r²SCAN optical spectrum in VASP, 4 runs (97 to 102 atoms): 439 to 636 s each on 16 vCPUs (AMD EPYC, Intel Xeon)."]}